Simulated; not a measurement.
{"formula": "La2RuIn8", "space_group": "P4/mmm", "property": "electric field gradients and quadrupole couplings", "method": {"name": "r²SCAN", "program": "dft", "known_error": "In our tests on 74 crystals, 83 quadrupole couplings of various elements lay typically 10% from the measured ones, and within 25% four times in five, though small ones can be far off."}, "notes": ["The gradients are for atoms at rest. Vzz is the tensor's principal value of largest size. A coupling is the size of eQVzz/h, for the isotope's tabulated quadrupole moment Q (Stone, IAEA, INDC(NDS)-0833, 2021). A site's number counts its element's sites in the structure's order.", "Spin–orbit coupling is left out, which can move the gradients at and beside In. In our tests it moved some heavy elements' by next to nothing, and Bi's in Bi₂Se₃ by over half."], "caution": "Some of these results are doubtful; see the notes after them.", "values": {"sites": {"La": {"Vzz_1e21_V_per_m2": -0.17, "asymmetry": 0.0, "isotope": "139La", "quadrupole_coupling_size_MHz": 0.847, "highest_NQR_line_MHz": 0.182}, "Ru": {"Vzz_1e21_V_per_m2": -1.43, "asymmetry": 0.0, "isotope": "101Ru", "quadrupole_coupling_size_MHz": 15.9, "highest_NQR_line_MHz": 4.77}, "In1": {"Vzz_1e21_V_per_m2": 10.8, "asymmetry": 0.0, "Vzz_axis": "at right angles to c", "isotope": "115In", "quadrupole_coupling_size_MHz": 202, "highest_NQR_line_MHz": 33.7}, "In2": {"Vzz_1e21_V_per_m2": 10.5, "asymmetry": 0.0, "Vzz_axis": "along c", "isotope": "115In", "quadrupole_coupling_size_MHz": 195, "highest_NQR_line_MHz": 32.5}, "In3": {"Vzz_1e21_V_per_m2": 21.7, "asymmetry": 0.53, "Vzz_axis": "at right angles to c", "isotope": "115In", "quadrupole_coupling_size_MHz": 406, "highest_NQR_line_MHz": 66.0}}}, "structure": {"cell": {"a": 4.714, "c": 12.483}, "sites": [["La", "2g", 0, 0, 0.3052], ["Ru", "1a", 0, 0, 0], ["In", "2e", 0, 0.5, 0.5], ["In", "2h", 0.5, 0.5, 0.3051], ["In", "4i", 0, 0.5, 0.1166]], "relaxed_in": "r²SCAN", "starting_structure": "a calculated one, made by putting other elements into a structure from the Materials Project or the Crystallography Open Database and relaxing it with the learned potential PET-OMat"}, "ground_state": {"method": "r²SCAN", "program": "dft", "energy_above_hull_meV_per_atom": 4, "magnetic_order": "none"}, "notes_on_the_results": {"notes": ["At In1, a coarser mesh of k-points changes the gradient by 6%.", "By Löwdin's projections, In1's p orbital along the axis of Vzz holds 0.53 electrons, and the two across it 0.68 each on average; In2's p orbital along the axis of Vzz holds 0.57 electrons, and the two across it 0.69 each on average; In3's p orbital along the axis of Vzz holds 0.48 electrons, and the two across it 0.72 each on average. These counts move charge from anions to cations, so they compare only between sites with like neighbours, and to about 0.03 electron. In our tests such counts followed large changes of a gradient, but not always those of about 10%.", "At La and Ru, a coarser mesh of k-points may change the gradient by up to a quarter, or by 0.04 × 10²¹ V/m² where it is small."]}, "run_times": {"this_property": ["r²SCAN single point with electric field gradients (11 atoms, 726 k-points): 13 s on 16 vCPUs (AMD EPYC).", "r²SCAN single point with electric field gradients (11 atoms, 324 k-points): 25 s on 4 vCPUs (AMD EPYC).", "r²SCAN single point (11 atoms, 324 k-points): 30 s on 4 vCPUs (AMD EPYC).", "Together these used 7.1 vCPU-minutes."]}}